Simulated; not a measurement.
{"formula": "Sr3VSi2O8", "space_group": "P-3m1", "property": "band gap and magnetic moments under pressure", "method": {"name": "r²SCAN+U (U = 1 eV on V), from cells of slightly less and more volume with the shape and atoms relaxed, at 0 K", "program": "dft", "known_error": "In our tests of r²SCAN on nine mostly stiff crystals without moments, the gap's dE/d ln V was on average 1.0 eV from the measured one and its dE/dP 7 meV per GPa, though a soft crystal's error per GPa can be many times that, and those tests say nothing of a magnet's slopes."}, "notes": ["The remaining notes are on the crystal's structure and ground state.", "In our tests on oxides, the gap in r²SCAN with a U missed measured ones by 0.5 eV on average, and was about as often too wide as too narrow.", "r²SCAN+U can choose the wrong magnetic order, or give one to a crystal that really has none."], "values": {"gap_slope_with_pressure_meV_per_GPa": 21.4, "gap_slope_with_log_volume_eV": -2.34, "least_direct_gap_slope_with_log_volume_eV": -2.73, "log_moment_slope_with_log_volume": 0.04, "hydrostatic_bulk_modulus_GPa": 109}, "structure": {"cell": {"a": 5.474, "c": 6.98}, "sites": [["Sr", "1a", 0, 0, 0], ["Sr", "2d", "1/3", "2/3", 0.3424], ["V", "1b", 0, 0, 0.5], ["Si", "2d", "1/3", "2/3", 0.7832], ["O", "2d", "1/3", "2/3", 0.0112], ["O", "6i", 0.1741, 0.8259, 0.6914]], "relaxed_in": "r²SCAN+U (U = 1 eV on V)", "starting_structure": "a calculated one from the Alexandria database"}, "ground_state": {"method": "r²SCAN+U", "program": "dft", "energy_above_hull_meV_per_atom": 4, "band_gap_eV": 2.8, "magnetic_order": "antiferromagnetic"}, "notes_on_the_results": {"notes": ["With 2% less and more volume (steps of 0.02 in ln V), and the shape and atoms relaxed, in the same magnetic order, the pressure changes by +2.28 and −2.09 GPa, which is a bulk modulus of 109 GPa. Each 1% of volume changes a by 0.37% and c by 0.26%.", "The r²SCAN+U gap changes by +45 meV when squeezed and by −48 meV when stretched, so dE/d ln V is −2.34 eV and dE/dP is 21.4 meV per GPa.", "The least direct gap changes by +53 meV when squeezed and by −56 meV when stretched, so its dE/d ln V is −2.73 eV and its dE/dP is 24.9 meV per GPa.", "The integral of the spin density's size, which is 0.22 μB per atom, changes by −0.09% when squeezed and by +0.09% when stretched, so d ln m/d ln V is 0.04."]}, "run_times": {"this_property": ["r²SCAN+U relaxation in a fixed cell, 7 runs (28 atoms, 120 k-points, spin-polarised): from 27 s (3 steps) to 66 s (5 steps) on 16 vCPUs (AMD EPYC), summing to 5.2 min.", "r²SCAN+U single point with band energies, 3 runs (28 atoms, 120 k-points, bands at 33 k-points, spin-polarised): 24 to 29 s each on 16 vCPUs (AMD EPYC), summing to 80 s.", "Together these used 1.8 vCPU-hours."]}}